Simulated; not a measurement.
{"subject": "Diffusion of one Si adatom on monolayer MoTe₂", "series": ["Adatoms on monolayer MoTe₂, in which the adatom changes", "Si adatoms on free-standing monolayers, in which the monolayer changes"], "substrate": "The cell has Mo₁₆Te₃₂ and one adatom, in 14.16 × 14.16 Å at 60°, and is 19.1 Å high. The sheet is free-standing, with no atom held, and its unstrained r²SCAN+rVV10 lattice constant is 3.540 Å. The clean slab was relaxed in each semilocal method, also from one random shake, which found nothing lower by over 0.02 eV.", "method": {"r²SCAN+rVV10": "Plane-wave PAW in the DFT code, with a cutoff of 450 eV (the middle of a smooth one), 2 × 2 k-points centred on Γ, Gaussian smearing of 0.01 eV extrapolated to zero, and a dipole correction. Spin is collinear, with a free moment. Each site and saddle is converged to 0.03 eV/Å on DFT's own forces, and each saddle's DFT curvature along its path is negative or nearly zero, unless a doubt says otherwise. Forces had an SCF tolerance of 1e-6 eV an atom, which is looser than the default. Each energy had the default, and the program's search for lower electronic states.", "rev-vdW-DF2": "Converged in the same way at its own lattice constant (-0.0%), with a cutoff of 420 eV. r²SCAN+rVV10's points didn't give its barriers, so it had a search of its own, from those paths.", "PBEsol": "Converged in the same way at its own lattice constant (-1.4%), with a cutoff of 420 eV. r²SCAN+rVV10's points didn't give its barriers, so it had a search of its own, from those paths.", "HSE06+D3(BJ)": "Single points on r²SCAN+rVV10's structures, at 420 eV, with the search for lower electronic states. D3 has its published weights, under which its coefficients can jump along a path, so the barriers are HSE06's without it. Only each route's highest saddle was repeated.", "search": "The learned potential PET-MAD-S v1.6.0, corrected to this case's 18 r²SCAN+rVV10 points, proposed the structures. From 8 unlike places it found 2 sites and traced 2 paths between sites. Exchange with the surface's atoms isn't covered. Every energy here is DFT's, but which sites a saddle joins, and the stability of each point in other directions, rest on that corrected potential.", "left_out": "The energies have no zero-point or thermal part, and no spin–orbit coupling. The cell is neutral, and the surface has no defects but those named."}, "known_errors": ["Against 87 measured barriers on flat faces, mostly of metals, r²SCAN+rVV10's median error is 26% (0.08 eV), more often too high than too low, which misses our mark of 20%. Between cases that share an adatom or a substrate and differ by over 0.1 eV, it has the right order in 169 of 186 pairs, with a mean error of 47% of the mean difference. The measurements have errors too, and those of different laboratories sometimes differ severalfold. Only 9 of them aren't on metals (Ge(001), Si(001), TiO2(110), graphene), and there the median error is 31% (0.09 eV), or 26% in PBEsol.", "Against 26 measured adsorption energies of metal atoms, nearly all on metals, r²SCAN+rVV10's median error is 26% (0.53 eV; always guessing the measured median gives 15%), and it binds too strongly in 21. That misses our mark of 10%.", "A harder search from other starts, begun on another potential, was made for 10 random cases of this sort. It changed 1 of 8 barriers by over 0.03 eV (+0.03 eV), and 1 more had a value in only one of the searches. Rearranged structures are only met by chance, and it met one over 0.1 eV below the usual search's lowest in none of those cases. In one its lowest site was 0.4 eV (15%) higher.", "In 5 random cases on sheets, a wider cell changed barriers by a mean of 0.01 eV (2% of their mean size) and at most 0.02 eV, and adsorption energies by a mean of 0.03 eV (1% of their mean size) and at most 0.08 eV. In 1 case the larger cell gave no barrier."], "meanings": "An adsorption energy is from the clean slab and the free atom, and is negative where the atom binds. A barrier for hopping is the highest saddle on the lowest route that was found from the adatom's lowest site to a copy of it, less that site's energy. A structure counts as rearranged, and not as a site, if an atom of the slab has left its place, or if the adatom lies over 2 Å below where it would touch the slab from above (by covalent radii).", "doubts": ["Some of these results are doubtful; see the notes after them."], "energies_eV": {"barrier for hopping, in the easiest direction": {"r²SCAN+rVV10": 0.119, "PBEsol": 0.109, "HSE06": 0.091}, "adsorption energy": {"r²SCAN+rVV10": -1.396, "rev-vdW-DF2": -1.37, "PBEsol": -1.64, "HSE06+D3(BJ)": -1.599}}, "not_found": ["rev-vdW-DF2 has no barrier for hopping in the easiest direction, as it didn't converge on a saddle at the top of the path."], "agreement_between_methods": ["The barrier for hopping spans 0.028 eV among these 3 methods, or 26% of their mean size.", "The adsorption energy spans 0.270 eV among these 4 methods, or 18% of their mean size.", "They agree on the sign of each energy that more than one of them gives."], "rates_per_second": {"about": "At 25, 100, 250 and 400 °C, for crossing one copy of that saddle from the site that its barrier counts from, by transition-state theory with no tunnelling or recrossing. Every method takes r²SCAN+rVV10's prefactors, which treat the adatom alone, on a held slab, as a quantum harmonic oscillator. The prefactors haven't been checked against measurements, and an error of 0.1 eV in a barrier changes a rate 49-fold at 25 °C and 5.6-fold at 400 °C.", "hopping, in the easiest direction": {"prefactor": "6.5e11, 6.4e11, 6.4e11, 6.4e11 (from vibrations of 1.0, 1.0 and 7.6 THz at the site, and 1.9 and 6.6 THz across the saddle)", "note": "The barrier is under 3 kT from 100 °C in HSE06, and from 250 °C in r²SCAN+rVV10 and PBEsol. The motion is then no longer by separate hops, and the rate is only a scale.", "r²SCAN+rVV10": "6.3e9, 1.6e10, 4.6e10, 8.2e10", "PBEsol": "9.3e9, 2.2e10, 5.7e10, 9.8e10", "HSE06": "1.9e10, 3.8e10, 8.5e10, 1.3e11", "fastest_over_slowest": "3, 2.4, 1.9, 1.6"}}, "routes_in_r²SCAN+rVV10": {"barrier for hopping, in the easiest direction": "Routes of this height span the whole plane. On the corrected potential one of them has 1 move, of 3.5 Å, and advances by (-1.8, -3.1) Å."}, "sites_and_saddles_in_r²SCAN+rVV10": {"lowest site": {"place": "the site above Te", "nearest_neighbours_A": "1 Te at 2.54", "height_over_the_clean_slab's_outermost_atom_A": 2.46, "most_displaced_atom_of_the_slab": "Te, by 0.08 Å", "adatom's_Bader_charge_e": 0.16, "adatom's_Hirshfeld_moment_muB": 1.32, "cell's_moment_muB": 2.0, "highest_filled_and_lowest_empty_level_at_the_sampled_k_points_from_the_vacuum_eV": {"r²SCAN+rVV10": [-4.93, -3.94], "HSE06+D3(BJ)": [-5.07, -3.75]}, "atoms_around_the_adatom_A": "Si 0.00 0.00 0.00; Te 0.00 0.00 -2.54; Te -3.54 0.00 -2.45; Te -1.77 3.07 -2.45; Te -1.77 -3.07 -2.45; Te 1.77 3.07 -2.45; Te 1.78 -3.07 -2.45; Te 3.55 0.00 -2.45"}, "saddle of the hop": {"energy_over_the_lowest_site_eV": 0.119, "place": "1.0 Å from a bond's middle", "nearest_neighbours_A": "1 Te at 2.68, 1 Te at 2.69", "height_over_the_clean_slab's_outermost_atom_A": 2.05, "most_displaced_atom_of_the_slab": "Mo, by 0.04 Å", "adatom's_Bader_charge_e": 0.23, "adatom's_Hirshfeld_moment_muB": 0.88, "cell's_moment_muB": 2.0, "highest_filled_and_lowest_empty_level_at_the_sampled_k_points_from_the_vacuum_eV": {"r²SCAN+rVV10": [-4.33, -3.91], "HSE06+D3(BJ)": [-4.44, -3.71]}, "adatom's_rough_share_of_the_motion_along_the_path": 0.78, "atoms_around_the_adatom_A": "Si 0.00 0.00 0.00; Te 0.89 1.48 -2.05; Te -0.85 -1.53 -2.04; Te -2.67 1.53 -2.05; Te 2.68 -1.56 -2.03; Mo -0.92 0.51 -3.86"}}, "in_the_other_searches": {"rev-vdW-DF2": {"lowest site": {"place": "the site above Te", "nearest_neighbours_A": "1 Te at 2.57", "size_of_the_adatom's_moment_muB": 1.29}}, "PBEsol": {"lowest site": {"place": "0.9 Å from the site above Mo", "nearest_neighbours_A": "2 Te at 2.61", "size_of_the_adatom's_moment_muB": 0.0}, "saddle of the easiest hop": {"place": "0.7 Å from a hexagon's centre", "nearest_neighbours_A": "1 Te at 2.56", "size_of_the_adatom's_moment_muB": 0.98}}}, "clean_surface": {"band_edges_on_a_Γ_centred_3x3_mesh_from_the_vacuum_eV": {"r²SCAN+rVV10": [-5.07, -3.9], "HSE06+D3(BJ)": [-5.21, -3.7]}, "the_same_at_the_k_points_of_the_adatom's_runs,_which_can_miss_the_edges": {"r²SCAN+rVV10": [-5.17, -3.78], "HSE06+D3(BJ)": [-5.31, -3.57]}}, "free_atom": {"moment_muB": {"r²SCAN+rVV10": 2.0, "rev-vdW-DF2": 2.0, "PBEsol": 2.0, "HSE06+D3(BJ)": 2.0}}, "notes_on_the_results": {"doubts": ["In PBEsol the spin differs between a site and its saddle. The barrier assumes that it changes freely, and a crossing of the two states elsewhere on the path could lie higher.", "The methods give the adatom unlike spins at its lowest site, with 1.3 μB in r²SCAN+rVV10, 1.3 μB in rev-vdW-DF2, 0.0 μB in PBEsol and 1.3 μB in HSE06+D3(BJ)."]}, "run_times": ["r²SCAN+rVV10 scan of a sheet's lattice constant in the DFT code (3 atoms): 17 s on 8 vCPUs (AMD EPYC).", "r²SCAN+rVV10 relaxation of a clean slab (48 atoms): 219 s on 16 vCPUs (AMD EPYC).", "search for sites and paths on the learned potential PET-MAD-S v1.6.0 (49 atoms): 38 s on 8 vCPUs (Intel Xeon).", "r²SCAN+rVV10 single points that steer the search in the DFT code, 6 runs (49 atoms): 151 to 809 s each on 16 vCPUs (AMD EPYC, AMD EPYC 9755, Intel Xeon).", "search for sites and paths on the learned potential PET-MAD-S v1.6.0, corrected to the DFT points so far, 12 runs (49 atoms): 56 to 810 s each on 8 vCPUs (AMD EPYC).", "r²SCAN+rVV10 points that settle a minimum, and its search for lower states, in the DFT code (49 atoms): 328 s on 16 vCPUs (AMD EPYC).", "r²SCAN+rVV10 points that settle a saddle, and its search for lower states, in the DFT code (49 atoms): 858 s on 16 vCPUs (AMD EPYC).", "r²SCAN+rVV10 single point of a clean slab, with the search for lower states, in the DFT code (48 atoms): 441 s on 16 vCPUs (Intel Xeon).", "r²SCAN+rVV10 states of a free atom in the DFT code (1 atoms): 172 s on 8 vCPUs (AMD EPYC).", "r²SCAN+rVV10 single point of a clean slab, for its band edges, in the DFT code (48 atoms): 10 s on 32 vCPUs (Intel Xeon).", "r²SCAN+rVV10 single points for the adatom's vibrations in the DFT code, 2 runs (49 atoms): 623 to 731 s each on 16 vCPUs (Intel Xeon).", "rev-vdW-DF2 scan of a sheet's lattice constant in the DFT code (3 atoms): 22 s on 8 vCPUs (AMD EPYC).", "rev-vdW-DF2 relaxation of a clean slab, 2 runs (48 atoms): 20 to 241 s each on 16 vCPUs (Intel Xeon 6975P-C, Intel Xeon Platinum 8488C).", "rev-vdW-DF2 single point of a clean slab, with the search for lower states, in the DFT code (48 atoms): 79 s on 16 vCPUs (AMD EPYC).", "rev-vdW-DF2 states of a free atom in the DFT code (1 atoms): 184 s on 8 vCPUs (AMD EPYC).", "rev-vdW-DF2 points that settle a minimum, and its search for lower states, in the DFT code, 2 runs (49 atoms): 197 to 697 s each on 16 vCPUs (AMD EPYC, Intel Xeon).", "rev-vdW-DF2 points that settle a saddle, and its search for lower states, in the DFT code, 3 runs (49 atoms): 310 to 1,183 s each on 16 vCPUs (AMD EPYC).", "rev-vdW-DF2 single points that steer the search in the DFT code, 2 runs (49 atoms): 289 s each on 16 vCPUs (AMD EPYC 9755, Intel Xeon Platinum 8488C).", "PBEsol scan of a sheet's lattice constant in the DFT code (3 atoms): 17 s on 8 vCPUs (AMD EPYC).", "PBEsol relaxation of a clean slab, 2 runs (48 atoms): 15 to 191 s each on 16 vCPUs (AMD EPYC, Intel Xeon).", "PBEsol single point of a clean slab, with the search for lower states, in the DFT code (48 atoms): 82 s on 16 vCPUs (Intel Xeon).", "PBEsol states of a free atom in the DFT code (1 atoms): 39 s on 8 vCPUs (AMD EPYC).", "PBEsol points that settle a minimum, and its search for lower states, in the DFT code, 4 runs (49 atoms): 182 to 699 s each on 16 vCPUs (AMD EPYC, Intel Xeon).", "PBEsol points that settle a saddle, and its search for lower states, in the DFT code, 3 runs (49 atoms): 391 to 660 s each on 16 vCPUs (AMD EPYC).", "PBEsol single points that steer the search in the DFT code, 2 runs (49 atoms): 182 to 209 s each on 16 vCPUs (AMD EPYC 9755, Intel Xeon Platinum 8488C).", "HSE06+D3(BJ) single point of a clean slab, with the search for lower states, in the DFT code (48 atoms): 46 s on one H100.", "HSE06+D3(BJ) states of a free atom in the DFT code (1 atoms): 82 s on 8 vCPUs (AMD EPYC).", "HSE06+D3(BJ) single point of a clean slab, for its band edges, in the DFT code (48 atoms): 9 s on one H100.", "HSE06+D3(BJ) single points, with the search for lower states, in the DFT code (49 atoms): 125 s on one H100."]}